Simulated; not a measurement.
{"formula": "MgHg4Se5", "space_group": "I-4m2", "property": "lattice thermal conductivity", "of": {"temperature_K": 300}, "method": {"name": "the phonons' Boltzmann equation with three-phonon, four-phonon and isotope scattering but none by electrons, and wave-like tunnelling between branches, on forces from r²SCAN+rVV10", "program": "The DFT code, phono3py 4.13 and FourPhonon 1.3, with our own scripts for the force constants", "known_error": "In our tests near 300 K, some in PBEsol, crystals that were too anharmonic for this method or had imaginary modes came out at 0.3 to 4 times the measured value."}, "notes": ["Mg and Hg are ordered here on sites with like surroundings, over which a real sample may mix them at random. The conductivity is the ordered model's. Scattering by disorder is left out, so the disordered alloy's may be several times lower, above all where it mixes unlike masses.", "An element's sites are numbered in the order in which the structure lists them.", "The supercells' electrons are smeared by 0.2 eV, which weakens any anomaly that comes from the Fermi surface.", "Wavevectors q are in the reciprocal axes of the conventional cell.", "The values leave out spin–orbit coupling."], "caution": "Some of these results are doubtful; see the notes after them.", "values": {"conductivity_W_per_m_K": null}, "structure": {"cell": {"a": 4.322, "c": 30.379}, "sites": [["Mg", "2a", 0, 0, 0], ["Hg", "4e", 0, 0, 0.199], ["Hg", "4e", 0, 0, 0.403], ["Se", "2c", 0, 0.5, 0.25], ["Se", "4f", 0, 0.5, 0.0457], ["Se", "4f", 0, 0.5, 0.6481]], "relaxed_in": "r²SCAN+rVV10", "starting_structure": "a calculated one, made by putting other elements into a structure from the Materials Project or the Crystallography Open Database and relaxing it with the learned potential PET-OMat"}, "ground_state": {"method": "r²SCAN+rVV10", "program": "dft", "energy_above_hull_meV_per_atom": 31, "magnetic_order": "none"}, "notes_on_the_results": {"notes": ["The conductivity isn't settled, since at 300 K the calculated widths of its phonons are on average 17.0% of their frequencies, counting none as over 100%, and we trust this perturbation theory only up to 8%. Without four-phonon scattering, whose calculated rates are unsure once they are so high, the mean width would be 6.4%. The fitted force constants give no imaginary phonon.", "The solution itself came to 0.38 W/(m K), as a mean over directions. That and the figures below may be far off, and count as no values. In our tests, crystals that were too anharmonic mostly came out at 0.4 to 0.9 times their measured conductivities, but CuI at 4 times. The force constants were fitted to the forces in 128 randomly displaced supercells, without the long-range forces of Born charges, which need a gap.", "By direction, the solution came to 0.45 W/(m K) in the plane of a and b, and 0.22 along c.", "In r²SCAN+rVV10 the crystal has no gap, or one of under 0.1 eV. Heat that electrons carry, which is most of a good metal's, is left out, and so is their scattering of phonons. In our test, InAs, InSb and black phosphorus, whose calculated gaps are under 0.1 eV, came within 13% of their measured conductivities. Cu, TiC and θ-TaN came within 15% of the lattice's part in published calculations that have that scattering, but W was 4 times as high. Al was about 2 to 3.5 times as high as published even without it. TiN, HfN, TaC and NbC, which were checked for their high values, were 4 to 9 times as high as published lattice parts.", "The heat capacity is 1.40 MJ/(m³ K). In displacements as large as classical thermal motion's, the cubic forces are 28% of the harmonic ones. The strongest bonds set that figure, which says little of a loosely held atom. Over all the modes, most of which carry little heat, the phonons' widths are on average 17.0% of their frequencies, and would be 6.4% without four-phonon scattering. Four-phonon collisions make 45% of the scattering of those that carry the heat.", "Half of the heat is carried by phonons below 61 cm⁻¹, and nine tenths below 108, in a spectrum that reaches 291 and whose widest gap runs from 180 to 258. Half is carried by free paths of over 2.6 nm, in modes that hold 3.4% of the heat capacity. Half is carried by phonons that are faster than 1.6 km/s, and half by those that live longer than 2.0 ps. These medians follow whichever modes still carry the heat, so more scattering can raise them. Those figures are of the mean over directions. In the worst one, half of the heat is carried by modes that hold 0.21% of the heat capacity, and the carriers' velocities have a median component that way of 1.0 km/s, and their lifetimes a median of 2.7 ps. In the best, those are 1.9%, 1.2 km/s and 1.9 ps.", "By frequency, in steps of 20 cm⁻¹ from zero, the shares of the heat are 16, 12, 21, 29, 11, 3, 3 and 2%, with 3% above 160. By branch, counted from the lowest at each wavevector, the first 6 carry 6, 3, 3, 1, 2 and 3%, and the other 24 together 81%.", "These are the 8 modes with the largest shares of the heat on this mesh of 1,014 wavevectors, each with its number of equivalent wavevectors, its frequency, speed and lifetime, and their joint share: branch 1 at q = (1/13, 0, 0), ×4, 6 cm⁻¹, 0.90 km/s, 34 ps, 1.4%; branch 1 at q = (1/13, 0, 1/3), ×8, 8 cm⁻¹, 1.2 km/s, 12 ps, 1.4%; branch 6 at q = (1/13, 0, 0), ×4, 19 cm⁻¹, 2.9 km/s, 3.1 ps, 1.3%; branch 2 at q = (0, 0, 1/3), ×2, 6 cm⁻¹, 1.6 km/s, 40 ps, 1.3%; branch 1 at q = (0, 0, 1/3), ×2, 6 cm⁻¹, 1.6 km/s, 40 ps, 1.3%; branch 9 at q = (1/13, 0, 1/3), ×8, 23 cm⁻¹, 1.9 km/s, 3.6 ps, 1.1%; branch 10 at q = (6/13, 1/13, 2/3), ×16, 57 cm⁻¹, 1.9 km/s, 2.8 ps, 1.1%; branch 10 at q = (6/13, 1/13, 1/3), ×16, 57 cm⁻¹, 1.9 km/s, 2.8 ps, 1.0%. The modes nearest Γ also stand for the longer waves that the mesh misses, so their shares, and those of the lowest frequencies, depend on the mesh. The four-phonon rates are sampled at random, so the lifetime and share of a mode that is scattered mostly that way can be far off.", "It would be 167% higher without four-phonon scattering, 1% higher with one isotope of each element, and the same by relaxation times. The rise without four-phonon scattering is more than those collisions' share suggests, partly since it rests on modes with little other scattering, which are sampled coarsely. Tunnelling between modes gives 37% of it, or 0.14 W/(m K), which is left out of the shares of the heat above. Our own correction for the longest sound waves, which phono3py's mesh samples poorly, gives 2% of the conductivity. In grains of 100 nm, whose walls scatter every phonon, it is 0.37 W/(m K), or 97% as much. Of the heat in those grains, tunnelling aside, half is carried below 62 cm⁻¹ and nine tenths below 108, and the lowest three branches carry 11%. With the bulk crystal's tunnelling, the conductivity within such a grain is 0.44 W/(m K) along a, 0.44 along b and 0.21 along c. Tunnelling isn't calculated again for the mean values without four-phonon scattering, with one isotope of each element and in grains, but is held at 0.14 W/(m K).", "By the fitted force constants, the lowest optical mode at Γ is 11 cm⁻¹, moving the atoms mostly perpendicular to c, with 86% of its kinetic energy on Hg (65% on Hg1 and 20% on Hg2) and 14% on Se; and the lowest mode of the waves that double the cell, at q = (1/2, 1/2, 0), is 9 cm⁻¹, moving the atoms mostly along c, with 85% of its kinetic energy on Hg (47% on Hg1 and 38% on Hg2) and 14% on Se. Under 40 cm⁻¹ the fit can be off by tens of cm⁻¹, and can hide a weak instability.", "At 300 K its phonons are strongly damped. Heat then also shifts their frequencies, which is left out, and can change the value by a third or more.", "Its harmonic spectrum, by frozen waves, leaves it unsettled whether any mode is imaginary.", "The remaining notes are on the crystal's structure and ground state.", "The ground state's bands, in r²SCAN+rVV10, touch or overlap only slightly, and that functional can close a real gap."]}, "run_times": {"this_property": ["Drawing of randomly displaced supercells: 2 s on 4 vCPUs (AMD EPYC).", "r²SCAN+rVV10 single point, 132 runs: from 19 s (30 atoms, 24 k-points) to 1.8 min (50 atoms, 24 k-points) on 16 vCPUs (AMD EPYC), summing to 98 min.", "phono3py and FourPhonon, phonon Boltzmann transport with three-phonon scattering and randomly sampled four-phonon processes, after a fit of force constants to given forces (10 atoms, 1,014 three-phonon q-points): 4.8 min on 16 vCPUs (AMD EPYC).", "Together these used 27 vCPU-hours."]}}